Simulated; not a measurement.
{"formula": "NiMnF6", "space_group": "R-3", "property": "band gap and magnetic moments under pressure", "method": {"name": "r²SCAN+U (U = 2.4 eV on Ni and 1.7 eV on Mn), from cells of slightly less and more volume with the shape and atoms relaxed, at 0 K", "program": "dft", "known_error": "In our tests of r²SCAN on nine mostly stiff crystals without moments, the gap's dE/d ln V was on average 1.0 eV from the measured one and its dE/dP 7 meV per GPa, though a soft crystal's error per GPa can be many times that, and those tests say nothing of a magnet's slopes."}, "notes": ["The remaining notes are on the crystal's structure and ground state.", "In our tests on five chlorides and bromides, the gap in r²SCAN with a U was up to 1.5 eV too narrow. We have tested no fluoride, whose gap may be several eV too narrow.", "r²SCAN+U can choose the wrong magnetic order, or give one to a crystal that really has none."], "caution": "Some of these results are doubtful; see the notes after them.", "structure": {"cell": {"a": 4.906, "c": 13.204}, "sites": [["Ni", "3a", 0, 0, 0], ["Mn", "3b", 0, 0, 0.5], ["F", "18f", 0.0184, 0.3796, 0.2461]], "relaxed_in": "r²SCAN+U (U = 2.4 eV on Ni and 1.7 eV on Mn)", "starting_structure": "a calculated one from the Materials Cloud three-dimensional crystals database, as copied in the data set Massive Atomic Diversity"}, "values": {"gap_slope_with_pressure_meV_per_GPa": 48.9, "gap_slope_with_log_volume_eV": -1.75, "least_direct_gap_slope_with_log_volume_eV": -0.11, "log_moment_slope_with_log_volume": 0.01, "hydrostatic_bulk_modulus_GPa": 35.9}, "ground_state": {"method": "r²SCAN+U", "program": "dft", "energy_above_hull_meV_per_atom": 0, "band_gap_eV": 2.71, "magnetic_order": "ferromagnetic"}, "notes_on_the_results": {"notes": ["With 2% less and more volume (steps of 0.02 in ln V), and the shape and atoms relaxed, in the same magnetic order, the pressure changes by +0.79 and −0.65 GPa, which is a bulk modulus of 35.9 GPa. Each 1% of volume changes a by 0.50% and c by 0.00%.", "The r²SCAN+U gap changes by +35 meV when squeezed and by −36 meV when stretched, so dE/d ln V is −1.75 eV and dE/dP is 48.9 meV per GPa.", "The least direct gap changes by +1 meV when squeezed and by −3 meV when stretched, so its dE/d ln V is −0.11 eV and its dE/dP is 3.0 meV per GPa. The two sides differ, so that slope is rough.", "The integral of the spin density's size, which is 0.65 μB per atom, changes by −0.03% when squeezed and by +0.02% when stretched, so d ln m/d ln V is 0.01. The net moment doesn't change.", "A slope of under 1 eV in the volume is within the method's error, so even its sign is unsure."]}, "run_times": {"this_property": ["r²SCAN+U relaxation in a fixed cell, 7 runs (8 atoms, 432 k-points, spin-polarised): from 9 s (2 steps) to 16 s (4 steps) on 16 vCPUs (AMD EPYC), summing to 90 s.", "r²SCAN+U single point with band energies, 2 runs (8 atoms, 432 k-points, bands at 41 k-points, spin-polarised): 20 to 21 s each on 4 vCPUs (AMD EPYC).", "r²SCAN+U single point with band energies (8 atoms, 432 k-points, bands at 42 k-points, spin-polarised): 6 s on 16 vCPUs (AMD EPYC).", "Together these used 28 vCPU-minutes."]}}